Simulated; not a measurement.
{"formula": "PdAs4", "space_group": "P2_1/c", "property": "orbital make-up of the electronic states", "method": {"name": "r²SCAN, with Löwdin's projections of the states", "program": "our DFT code", "known_error": "In our tests on 61 crystals, our DFT code and VASP agreed within 0.05 eV on a centre and 1 point on a share nine times in ten, but another choice of orbitals often changes a share by 10 to 60% of itself, and typically moves a centre by 0.1 eV, or by 0.3 for an early metal's d and 0.7 for a metal's p."}, "notes": ["Our DFT code projects the states on free atoms' orbitals, made orthogonal by Löwdin's method, and our own script averages over energy, so counts and shares are approximate.", "A shell's centre is the mean energy of the middle 80% of its filled states, over all its element's atoms, and its marks are the means around their 10% and 90% points. Its count includes its share of the bonds, so a formally empty shell has one too.", "Energies are from the Fermi level, and states are counted down to −12 eV, or −17 for As 4s and As 4p. A shell may have gaps between its marks, so its centre is a mean and needn't be a level. Weight in a distant band can pull a mark far out, and the centre too.", "Densities of states are of both spins, and are converged to about 5%, except beside narrow peaks and in dips. Those at the Fermi level are averaged over about 0.1 eV, so beside a steep edge they take in its tail.", "The rest of the states lies in shells that aren't named, such as most elements' outer s, or in no orbital, as between the atoms. Most metals' empty p shells aren't projected on, so their neighbours' counts and shares take in part of that weight."], "values": {"filled_shells": {"Pd 4d": {"electrons_per_atom": 9.1, "centre_eV": -3.76, "lower_mark_eV": -5.4, "upper_mark_eV": -2.1}, "As 4s": {"electrons_per_atom": 1.7, "centre_eV": -11.36, "lower_mark_eV": -14.5, "upper_mark_eV": -5.0}, "As 4p": {"electrons_per_atom": 3.3, "centre_eV": -4.15, "lower_mark_eV": -9.0, "upper_mark_eV": -1.5}}, "states_at_the_fermi_level_per_eV_per_atom": 0.35, "mean_states_per_eV_per_atom_in_ranges_from_the_fermi_level": {"−1.5 to 0 eV": 0.28, "−0.3 to 0 eV": 0.33, "0 to 0.3 eV": 0.38, "0 to 1.5 eV": 0.37}, "shares_at_the_fermi_level_percent": {"As 4p": 58, "Pd 4d": 23, "As 4s": 15, "the rest": 4}, "states_at_the_fermi_level_per_eV_per_atom_of_its_element": {"Pd 4d": 0.41, "As 4s": 0.067, "As 4p": 0.26}}, "structure": {"cell": {"a": 5.312, "b": 5.268, "c": 7.401, "beta": 100.66}, "sites": [["Pd", "2a", 0, 0, 0], ["As", "4e", 0.213, 0.1872, 0.7481], ["As", "4e", 0.3755, 0.6572, 0.0756]], "relaxed_in": "r²SCAN", "starting_structure": "a calculated one, made by putting other elements into a structure from the Materials Project or the Crystallography Open Database and relaxing it with the learned potential PET-OMat"}, "ground_state": {"method": "r²SCAN", "program": "our DFT code", "energy_above_hull_meV_per_atom": 43, "magnetic_order": "none"}, "notes_on_the_results": {"notes": ["Within 1.5 eV of the Fermi level the density of states, per eV and atom and averaged over about 0.1 eV, is highest (0.43) at +1.05 eV. Within 1.5 eV of the Fermi level it is lowest (0.20) at −0.70 eV."]}, "run_times": {"this_property": ["Our DFT code, r²SCAN single point with density of states (10 atoms, 245 k-points, 1,521-point k-mesh for the density of states): 34 s on 16 vCPUs (AMD EPYC)."]}}